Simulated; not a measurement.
{"formula": "SrO", "space_group": "Fm-3m", "property": "the electronic and static permittivities, Born charges and optical vibrations at Γ", "method": {"name": "the dielectric response, starting from the crystal as relaxed in revPBE+D3", "program": "our DFT code", "run_in": "revPBE+D3", "as_run": ["Our DFT code calculated the response to a field and the vibrations at Γ by perturbation theory in revPBE+D3, for the relaxed crystal."], "by_quantity": ["birefringence: revPBE+D3, of the electrons alone, at long wavelengths; in size", "refractive index: revPBE+D3, of the electrons alone, at long wavelengths"], "in_general": "Perturbation theory gives the electronic permittivity and, except in most magnets, the Born charges. Where it can't take the ground state's functional, another stands in. Harmonic vibrations give the ions' part. Against measurements, r²SCAN's electronic permittivity was typically 5% off (HSE06's 2%), at worst 31% high or 66% low, and the top frequency 3%. Across 120 crystals, r²SCAN's static permittivity was typically 4% off below 20, and 21% above. Our DFT code gives the electrons' response and force constants. A repeat uses VASP. Our own scripts take slopes where runs give only forces or Berry phases, impose symmetry and sum rules, find the modes, and apply Gonze and Lee's formulas."}, "notes": ["Our DFT code calculated the response to a field and the vibrations at Γ by perturbation theory in revPBE+D3, for the relaxed crystal."], "values": {"electronic_permittivity": 3.76, "static_permittivity": 18.9, "refractive_index": 1.94, "birefringence": 0, "lowest_optical_vibration_at_Γ_in_cm⁻¹": 206, "highest_vibration_at_Γ_without_the_longitudinal_shift_in_cm⁻¹": 206, "highest_vibration_at_Γ_with_the_longitudinal_shift_in_cm⁻¹": 461}, "structure": {"cell": {"a": 5.155}, "sites": [["Sr", "4a", 0, 0, 0], ["O", "4b", 0.5, 0.5, 0.5]], "relaxed_in": "revPBE+D3", "starting_structure": "a measured one from the Crystallography Open Database"}, "notes_on_the_results": {"notes": ["Electronic permittivity ε∞, with the ions held: 3.76. Well below the gap and above the vibrations, the mean gives a refractive index of 1.940.", "Born charges in e, as means over directions: Sr +2.45, O −2.45.", "Static permittivity, with the ions free and the cell held: 18.9. The ions' part comes from the vibration at 206 cm⁻¹, whose kinetic energy is 85% O and 15% Sr.", "Optical vibrations at Γ, without the longitudinal shift, in cm⁻¹: 206* (×3). Those marked * are infrared-active. With the field that a long polar wave brings, the highest frequency in any direction is 461 cm⁻¹."]}, "run_times": {"this_calculation": ["Our DFT code, revPBE+D3 DFPT Γ-point phonons, permittivity and Born charges with their ground state (2 atoms, 7×7×7 k-mesh, 8×8×8 k-mesh for the field's response in a reduced basis): 8 s on 4 vCPUs (Intel Xeon)."]}}